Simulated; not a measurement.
{"formula": "La2Zr2O5Se2", "space_group": "I4/mmm", "property": "surface energy and band edges", "of": {"face": "(0 0 1)", "termination": "Se, with La at 0.98 Å beneath it as cut"}, "method": {"name": "r²SCAN on a slab, with HSE06 for the band edges that are marked so", "program": "dft", "known_error": "In our tests on ten faces, ionisation energies were on average 0.4 eV off in HSE06 and 0.8 in r²SCAN, and up to 1.1 and 1.7 too low (MgO), and seven faces' affinities 0.3 and 0.4 eV off on average, and up to 0.9 and 1.2; the surface energy is untested."}, "notes": ["The cut breaks 12.0 La–Se (3.26 Å) bonds per nm², for the two new faces together.", "The slab is bare and stoichiometric. A learned potential (PET-OMat) chose its cut and starting positions, from which r²SCAN relaxed it, with its middle held. A reconstruction may have been missed.", "The remaining notes are on the crystal's structure and ground state.", "The gap in r²SCAN is typically 20 to 30% too narrow, by our tests."], "values": {"surface_energy_J_per_m2": 0.26, "ionisation_energy_eV": 6.11, "electron_affinity_eV": 3.85, "ionisation_energy_hse06_eV": 6.38, "electron_affinity_hse06_eV": 3.61, "gap_at_face_eV": 2.25, "tensile_surface_stress_averaged_over_directions_N_per_m": 1.4, "outer_atoms_move_out_from_slab_middle_A": {"Se": 0.05}}, "structure": {"cell": {"a": 4.078, "c": 24.887}, "sites": [["La", "4e", 0, 0, 0.3352], ["Zr", "4e", 0, 0, 0.0783], ["O", "2a", 0, 0, 0], ["O", "8g", 0, 0.5, 0.0995], ["Se", "4e", 0, 0, 0.2041]], "relaxed_in": "r²SCAN", "starting_structure": "a calculated one from the Alexandria database", "slab": {"atoms": 22, "thickness_A": 24.9, "surface_cell": {"a": 4.08, "b": 4.08, "gamma": 90.0}}}, "ground_state": {"method": "r²SCAN", "program": "dft", "energy_above_hull_meV_per_atom": 15, "magnetic_order": "none"}, "run_times": {"this_property": ["The learned potential PET-OMat, first guess at the structure, which DFT may not use (11 atoms): 7 s on 4 vCPUs (AMD EPYC).", "The learned potential PET-OMat, screening and relaxations of candidate slabs (at most 128 atoms, 12 faces): 4.4 min on 16 vCPUs (AMD EPYC).", "r²SCAN relaxation in a fixed cell, 2 runs (16 k-points, cell with vacuum): 10 s (11 atoms, 4 steps) and 23 s (22 atoms, 2 steps) on 4 vCPUs (Intel Xeon).", "r²SCAN single point, 4 runs: from 10 s (11 atoms, 9 k-points, cell with vacuum) to 22 s (22 atoms, 25 k-points, cell with vacuum) on 4 vCPUs (Intel Xeon), summing to 65 s.", "r²SCAN single point with band energies (22 atoms, 25 k-points, bands at 23 k-points, cell with vacuum): 6 s on 16 vCPUs (AMD EPYC).", "r²SCAN single point with band energies (11 atoms, 49 k-points, bands at 1 k-point): 13 s on 4 vCPUs (Intel Xeon).", "HSE06 single point, 2 runs (11 atoms): 15 s (49 k-points) and 18 s (9 k-points, cell with vacuum) on 16 vCPUs (Intel Xeon).", "Together these used 88 vCPU-minutes."]}}